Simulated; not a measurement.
{"formula": "HfSiO4", "space_group": "I4_1/amd", "property": "a dopant's or impurity's charge states, levels and formation energy", "of": {"defect": "Ga on Hf's site"}, "series": ["Guests on Hf's site in HfSiO4 (I4_1/amd)", "Ga on Hf's site in different crystals"], "results": {"r²SCAN": {"method": {"name": "r²SCAN supercell at one k-point, searched from several starting structures in PBEsol, corrected for its size, and set against HSE06's band edges, with the energies of the states that are stable or nearly so from a larger supercell of 252 atoms", "program": "VASP 6.6.1 for the supercells and the alignment of the band edges, and our DFT code for the host's permittivities, gap in HSE06 and competing phases, with our own scripts for the search, the relaxations and the size correction", "known_error": "As it's run here, 23 levels of single acceptors were 0.20 eV from measured ones on average, or 48% of their mean depth, and mostly too deep. It gave no value for 1 more, which may be the harder ones. The tests of the method as it's run here weren't blind: the calculation, and our rules for which values count, were refined after results on those cases had been seen, though nothing was fitted to them. With earlier builds and no larger supercell, a blind test missed our pass mark on 15 acceptors, whose depths were 0.20 eV from measured ones on average (75% of the mean depth), and mostly too large. Localised holes have come out as much as 0.8 eV too deep, which for Zn in Ga₂O₃ was 108% of the measured depth. Formation energies were checked only for 8 interstitial 3d metals in Si, and were 0.43 eV (16%) from measured ones on average, and mostly too low.", "formation_energies": "They are VASP's, all lowered by 0.22 eV, which is our DFT code's difference from it on single points at a charge of −1, each with its own elements. That is because VASP's PAW files here are lighter. At a charge of −3 the shifted energy still lies about 0.20 eV below our DFT code's."}, "values": {"host_band_gap_in_HSE06_eV": 7.25, "stable_charges": [1, 0, -1, -2, -3], "transition_levels": [{"charges": "+1/0", "above_valence_band_eV": null, "below_conduction_band_eV": null}, {"charges": "0/-1", "rests_on": "the carrier's orbital in the distorted cell without it, which avoids self-interaction", "above_valence_band_eV": 1.23, "below_conduction_band_eV": 6.01, "kind": "hole localised at the defect"}, {"charges": "-1/-2", "above_valence_band_eV": 6.21, "below_conduction_band_eV": 1.04}, {"charges": "-2/-3", "above_valence_band_eV": 6.28, "below_conduction_band_eV": 0.96}], "formation_energy_with_fermi_level_at_valence_band_top_eV": {"+1": 3.12, "0": 3.33, "-1": 4.57, "-2": 10.77, "-3": 17.05}, "formation_energy_with_fermi_level_in_mid_gap_eV": 0.94, "growth_for_these_energies": {"favours_the_defect": "most", "chemical_potentials_from_elements_at_0_K_eV": {"Ga": -3.57, "Hf": -9.45}, "in_equilibrium_with": ["O₂ gas at 1000 K and 1 bar", "solid Ga₂O₃ from the Materials Project", "solid SiO₂ from the Materials Project"]}, "unpaired_electrons": {"+1": 0, "0": 1, "-1": 0, "-2": 1, "-3": 0}, "capture_of_a_carrier": {"charge_before": 0, "captures": "electron", "zero_phonon_line_eV": 6.01, "relaxation_energy_eV": 1.3, "mean_phonon_energy_meV": 71, "huang_rhys_factor": 18.2, "classical_barrier_to_nonradiative_capture_eV": 4.29, "emission_peak_if_radiative_eV": 4.72, "emission_width_at_300_K_eV": 0.76}, "further_charges_may_be_stable": true}, "bader_charges": {"method": "Bader's partition of r²SCAN's density in our DFT code, on VASP's structures and spins, in units of e. They are usually much smaller than formal charges.", "by_the_cell's_charge": {"+1": {"guest": 2.09, "atom_that_it_replaces": 2.81, "nearest_neighbours": [{"element": "O", "count": 6, "mean_charge": -1.41, "in_the_perfect_crystal": -1.53}]}, "−1": {"guest": 2.09, "atom_that_it_replaces": 2.81, "nearest_neighbours": [{"element": "O", "count": 8, "mean_charge": -1.53, "in_the_perfect_crystal": -1.53}]}, "−2": {"guest": 1.52, "atom_that_it_replaces": 2.81, "nearest_neighbours": [{"element": "O", "count": 8, "mean_charge": -1.54, "in_the_perfect_crystal": -1.53}]}, "−3": {"guest": 0.91, "atom_that_it_replaces": 2.81, "nearest_neighbours": [{"element": "O", "count": 8, "mean_charge": -1.54, "in_the_perfect_crystal": -1.53}]}}}, "second_code": {"method": "Our DFT code repeated the stable states in r²SCAN as single points on VASP's structures and spins, with its own PAW files and its own energies of the elements. It then searched each for a lower electronic state, with the spin free and the atoms held. The structures, the band edges, any change in a larger supercell and any hydrogen-like estimate are taken from the first calculation, so those aren't checked. For a localised carrier only the closed shell at its structure was repeated, since its energy is taken from that.", "levels_above_valence_band": {"(0/−1)": {"VASP_eV": 1.23, "dft_eV": 1.27, "difference_as_percent_of_the_gap": 0.5}, "(−1/−2)": {"VASP_eV": 6.21, "dft_eV": 6.29, "difference_as_percent_of_the_gap": 1.2}, "(−2/−3)": {"VASP_eV": 6.28, "dft_eV": 6.4, "difference_as_percent_of_the_gap": 1.6}}, "formation_energy_from_the_elements_in_mid_gap": {"VASP_eV": 7.04, "dft_eV": 6.82, "difference_as_percent": -3.1}, "search_by_charge": {"+1": "It found no state more than 0.05 eV lower.", "−1": "It found no state more than 0.05 eV lower.", "−2": "It found no state more than 0.05 eV lower.", "−3": "It found no state more than 0.05 eV lower."}}, "g0w0": {"method": "Our DFT code ran G₀W₀ from r²SCAN, without spin–orbit coupling, on the host's own cell, with a k-mesh of 3×3×3, and on the defect's closed shells, with the supercell's 96 sites and one k-point. A closed shell's quasiparticle gives the level with the atoms held, and our own code corrects that for the cell's size, taking its charge as a point. VASP's energy of the relaxation that follows is added where an electron leaves, and subtracted where one arrives. A level that takes several electrons at once is the mean of its steps. These levels weren't converged in the cell's size or checked against measurements, and a d or f level can depend strongly on the functional from which G₀W₀ starts.", "host's_gap_eV": 8.12, "levels": {"(−1/−2)": {"r²SCAN's_level_as_percent_of_HSE06's_gap": 86, "G₀W₀'s_level_above_its_valence_band_eV": 6.88, "as_percent_of_its_gap": 85, "steps": [{"from_charge": -1, "to_charge": -2, "G₀W₀'s_level_with_the_atoms_held_eV": 7.98, "r²SCAN's_relaxation_energy_eV": 1.2, "change_in_a_larger_supercell_eV": 0.1}]}, "(−2/−3)": {"r²SCAN's_level_as_percent_of_HSE06's_gap": 87, "G₀W₀'s_level_above_its_valence_band_eV": 6.7, "as_percent_of_its_gap": 83, "steps": [{"from_charge": -3, "to_charge": -2, "G₀W₀'s_level_with_the_atoms_held_eV": 5.6, "r²SCAN's_relaxation_energy_eV": 1.16, "change_in_a_larger_supercell_eV": -0.05}]}}}}, "HSE06": {"method": {"name": "HSE06 supercell at one k-point, with the atoms relaxed from where r²SCAN left them after a search in PBEsol, and corrected for its size, with r²SCAN's changes of energy in a larger supercell of 252 atoms", "program": "Our DFT code, after the semilocal runs in VASP 6.6.1, with our own scripts for the search, the relaxations and the size correction", "known_error": "As it's run here, 22 levels of single acceptors were 0.12 eV from measured ones on average, or 29% of their mean depth. It gave no value for 2 more, which may be the harder ones. The tests of the method as it's run here weren't blind: the calculation, and our rules for which values count, were refined after results on those cases had been seen, though nothing was fitted to them. It usually binds a localised hole less deeply than the study in r²SCAN does."}, "values": {"host_band_gap_eV": 7.25, "stable_charges": [1, -1, -2, -3], "transition_levels": [{"charges": "+1/-1", "above_valence_band_eV": 0.9, "below_conduction_band_eV": 6.35}, {"charges": "-1/-2", "above_valence_band_eV": 6.32, "below_conduction_band_eV": 0.93}, {"charges": "-2/-3", "above_valence_band_eV": 6.36, "below_conduction_band_eV": 0.88}], "further_charges_may_be_stable": true}}, "DD-RSH-CAM": {"method": {"name": "DD-RSH-CAM supercell at one k-point, with the atoms relaxed from where r²SCAN left them after a search in PBEsol, and corrected for its size, with r²SCAN's changes of energy in a larger supercell of 252 atoms", "program": "Our DFT code, after the semilocal runs in VASP 6.6.1, with our own scripts for the search, the relaxations and the size correction", "known_error": "As it's run here, 20 levels of single acceptors were 0.53 eV from measured ones on average, or 122% of their mean depth, and mostly too deep. We count that as a miss. It gave no value for 4 more, which may be the harder ones. The tests of the method as it's run here weren't blind: the calculation, and our rules for which values count, were refined after results on those cases had been seen, though nothing was fitted to them. Localised holes have come out over 1 eV too deep, which for Li in MgO is over 150% of the measured depth."}, "values": {"host_band_gap_eV": 8.89, "stable_charges": [1, -1, -3], "further_charges_may_be_stable": true, "transition_levels": [{"charges": "+1/-1", "above_valence_band_eV": 2.02, "below_conduction_band_eV": 6.88}, {"charges": "-1/-3", "above_valence_band_eV": 7.41, "below_conduction_band_eV": 1.48}]}}}, "formation_energy_from_the_elements_in_mid_gap": {"about": "The guest comes from its element at 0 K, and any atom that it replaces returns to its own, so no compound limits their chemical potentials. The Fermi level is in the middle of HSE06's gap, and each method has its own lowest charge there. The elements have r²SCAN's structures and magnetic orders in each method, but for weak moments and moves worth under 0.05 eV, and any change that r²SCAN found in a larger supercell is added in each. Unless it's noted otherwise, the r²SCAN and rev-vdW-DF2 values are VASP's, shifted by our DFT code's difference from it on single points in r²SCAN. The HSE06 value comes from the same code and supercells as its levels, with no dispersion forces. The rev-vdW-DF2 value comes from single points in VASP on r²SCAN's structures and spins, at each charge within 0.5 eV of the lowest in r²SCAN. HSE06's and rev-vdW-DF2's formation energies haven't been checked against measurements. HSE06's value rests on elemental Hf, and a hybrid is poorly suited to a metal with partly filled d bands. The shift of VASP's values is 0.22 eV downwards.", "r²SCAN": {"program": "VASP, shifted towards our DFT code", "charge": -1, "energy_eV": 6.82}, "HSE06": {"program": "our DFT code", "charge": -1, "energy_eV": 6.81, "by_charge_with_fermi_level_at_valence_band_top_eV": {"+1": 8.65, "−1": 10.44, "−2": 16.75, "−3": 23.11}}, "rev-vdW-DF2": {"program": "VASP, shifted towards our DFT code", "charge": -1, "energy_eV": 6.45}, "agreement": {"on_the_sign": "they agree", "spread_eV": 0.37, "spread_as_percent_of_the_mean_size": 6}}, "explaining_quantities": {"about": "These are for the first supercell, and the charges that came out stable, except those whose energy is only an estimate. Each functional relaxes from the last one's structure, and stops once it's predicted to gain under 8 meV more (16 in r²SCAN, after its first step), so distances may be a few hundredths of an Å off its own minimum, or still the last one's. One k-point can split bonds that should be equal, by as much as 6% for a soft centre in a narrow gap, and so a splitting of that size doesn't show a real distortion. A guest's move off its site may be false too. Orbitals are Kohn–Sham ones at the supercell's one k-point, which misses the band edges, and count from that functional's own valence-band top with no correction for the cell's charge, so they aren't transition levels. The nearest atoms needn't all be bonded.", "host_band_edges_on_r²SCAN's_structure_with_the_mean_potentials_aligned": {"r²SCAN": {"valence_band_top_eV": 0.0, "conduction_band_bottom_eV": 5.95}, "HSE06": {"valence_band_top_eV": -0.82, "conduction_band_bottom_eV": 6.43}}, "host_static_permittivity_in_r²SCAN_principal_values": [11.6, 11.6, 11.6], "r²SCAN": {"moments_and_shares": "within VASP's atomic spheres", "nearest_atoms_of_the_replaced_atom_Å": {"O": [2.11, 2.11, 2.11, 2.11, 2.26, 2.26, 2.26, 2.26]}, "by_charge": {"+1": {"nearest_atoms_Å": {"O": [1.94, 1.97, 1.97, 2.06, 2.11, 2.15, 2.66], "Si": [2.69]}, "guest_off_its_site_Å": 0.39, "largest_move_of_a_host_atom_Å": 0.94, "the_cell's_moment_μB": 0, "highest_filled_orbital": {"eV": 0.01, "percent_on_the_guest": 0}, "lowest_empty_orbital": {"eV": 3.15, "percent_on_the_guest": 0}}, "0": {"nearest_atoms_Å": {"O": [1.97, 2.07, 2.09, 2.1, 2.11, 2.12, 2.4], "Si": [2.77]}, "guest_off_its_site_Å": 0.26, "largest_move_of_a_host_atom_Å": 0.36, "percent_of_the_trapped_carrier_on_the_guest": 0}, "-1": {"no_atom_moved_in_this_functional": true, "nearest_atoms_Å": {"O": [2.05, 2.05, 2.05, 2.06, 2.32, 2.33, 2.35, 2.35]}, "guest_off_its_site_Å": 0.01, "largest_move_of_a_host_atom_Å": 0.08, "the_cell's_moment_μB": 0, "highest_filled_orbital": {"eV": 0.08, "percent_on_the_guest": 0}, "lowest_empty_orbital": {"eV": 5.54, "percent_on_the_guest": 52}}, "-2": {"nearest_atoms_Å": {"O": [2.18, 2.18, 2.18, 2.18, 2.45, 2.45, 2.45, 2.45]}, "guest_off_its_site_Å": 0.0, "largest_move_of_a_host_atom_Å": 0.19, "the_cell's_moment_μB": 1, "moment_on_the_guest_μB": 0.54, "highest_filled_orbital": {"eV": 4.35, "percent_on_the_guest": 56}, "lowest_empty_orbital": {"eV": 5.32, "percent_on_the_guest": 56}}, "-3": {"nearest_atoms_Å": {"O": [2.29, 2.29, 2.29, 2.29, 2.56, 2.56, 2.57, 2.57]}, "guest_off_its_site_Å": 0.0, "largest_move_of_a_host_atom_Å": 0.31, "the_cell's_moment_μB": 0, "highest_filled_orbital": {"eV": 4.46, "percent_on_the_guest": 58}, "lowest_empty_orbital": {"eV": 5.92, "percent_on_the_guest": 0}}}}, "HSE06": {"moments_and_shares": "Hirshfeld's and Voronoi's, in our DFT code", "nearest_atoms_of_the_replaced_atom_Å": {"O": [2.12, 2.12, 2.12, 2.12, 2.26, 2.26, 2.26, 2.26]}, "by_charge": {"+1": {"nearest_atoms_Å": {"O": [1.95, 1.96, 2.06, 2.1, 2.18, 2.67], "Si": [2.68]}, "guest_off_its_site_Å": 0.42, "largest_move_of_a_host_atom_Å": 0.98, "the_cell's_moment_μB": 0, "highest_filled_orbital": {"eV": 0.02, "percent_on_the_guest": 0}, "lowest_empty_orbital": {"eV": 5.58, "percent_on_the_guest": 1}}, "-1": {"nearest_atoms_Å": {"O": [2.04, 2.04, 2.05, 2.05, 2.32, 2.33, 2.34, 2.34]}, "guest_off_its_site_Å": 0.01, "largest_move_of_a_host_atom_Å": 0.08, "the_cell's_moment_μB": 0, "highest_filled_orbital": {"eV": 0.07, "percent_on_the_guest": 0}, "lowest_empty_orbital": {"eV": 6.83, "percent_on_the_guest": 39}}, "-2": {"nearest_atoms_Å": {"O": [2.18, 2.18, 2.18, 2.18, 2.44, 2.44, 2.44, 2.44]}, "guest_off_its_site_Å": 0.0, "largest_move_of_a_host_atom_Å": 0.18, "the_cell's_moment_μB": 1, "moment_on_the_guest_μB": 0.5, "highest_filled_orbital": {"eV": 4.84, "percent_on_the_guest": 46}, "lowest_empty_orbital": {"eV": 6.58, "percent_on_the_guest": 46}}, "-3": {"nearest_atoms_Å": {"O": [2.29, 2.29, 2.29, 2.29, 2.56, 2.56, 2.56, 2.56]}, "guest_off_its_site_Å": 0.0, "largest_move_of_a_host_atom_Å": 0.3, "the_cell's_moment_μB": 0, "highest_filled_orbital": {"eV": 5.01, "percent_on_the_guest": 51}, "lowest_empty_orbital": {"eV": 7.2, "percent_on_the_guest": 0}}}}, "DD-RSH-CAM": {"moments_and_shares": "Hirshfeld's and Voronoi's, in our DFT code", "nearest_atoms_of_the_replaced_atom_Å": {"O": [2.13, 2.13, 2.13, 2.13, 2.26, 2.26, 2.26, 2.26]}, "by_charge": {"+1": {"nearest_atoms_Å": {"O": [1.94, 1.97, 2.07, 2.09, 2.18, 2.68], "Si": [2.67]}, "guest_off_its_site_Å": 0.43, "largest_move_of_a_host_atom_Å": 1.02, "the_cell's_moment_μB": 0, "highest_filled_orbital": {"eV": 0.02, "percent_on_the_guest": 0}, "lowest_empty_orbital": {"eV": 7.72, "percent_on_the_guest": 2}}, "-1": {"nearest_atoms_Å": {"O": [2.05, 2.05, 2.05, 2.06, 2.31, 2.33, 2.34, 2.34]}, "guest_off_its_site_Å": 0.01, "largest_move_of_a_host_atom_Å": 0.08, "the_cell's_moment_μB": 0, "highest_filled_orbital": {"eV": 0.07, "percent_on_the_guest": 0}, "lowest_empty_orbital": {"eV": 8.52, "percent_on_the_guest": 39}}, "-3": {"nearest_atoms_Å": {"O": [2.32, 2.32, 2.32, 2.32, 2.56, 2.56, 2.57, 2.57]}, "guest_off_its_site_Å": 0.0, "largest_move_of_a_host_atom_Å": 0.31, "the_cell's_moment_μB": 0, "highest_filled_orbital": {"eV": 5.47, "percent_on_the_guest": 53}, "lowest_empty_orbital": {"eV": 8.82, "percent_on_the_guest": 0}}}}}, "structure": {"host": {"relaxed_in": "r²SCAN", "relaxed_by": "our DFT code", "origin_choice": 2, "cell": {"a": 6.581, "c": 5.971}, "sites": [["Hf", "4a", 0, 0.75, 0.125], ["Si", "4b", 0, 0.25, 0.375], ["O", "16h", 0, 0.0654, 0.1948]], "starting_structure": "a measured one from the Crystallography Open Database"}, "defect_in_r²SCAN": {"supercell_vectors_Å": [[6.581, -6.581, 5.971], [6.581, 6.581, 5.971], [-6.581, -6.581, 5.971]], "the_16_nearest_atoms_from_the_guest_by_charge_Å": {"+1": [["O", -1.81, 0.07, -0.71], ["O", 0.21, -1.96, 0.07], ["O", -1.02, 0.04, 1.69], ["O", 0.14, 2.06, 0.04], ["O", 1.45, 0.04, 1.53], ["O", 1.66, 0.43, -1.31], ["O", 0.75, 1.13, -2.3], ["Si", 0.27, 0.04, 2.68], ["O", 0.11, -1.33, -2.39], ["Hf", -3.07, 0.06, 1.2], ["Si", 0.22, -3.19, 1.16], ["Si", 0.28, -0.14, -3.39], ["Si", 0.19, 3.27, 1.15], ["Si", -3.02, 0.04, -1.8], ["Hf", 0.2, -3.26, -1.82], ["O", -3.07, -2.01, 0.75]], "0": [["O", -0.01, -1.96, 0.16], ["O", -0.02, 2.07, 0.07], ["O", 1.99, 0.09, -0.62], ["O", -2.0, 0.1, -0.64], ["O", 1.21, 0.07, 1.72], ["O", -1.24, 0.07, 1.72], ["O", -0.02, -1.07, -2.15], ["Si", -0.01, 0.07, 2.77], ["O", 0.13, 1.44, -2.45], ["Si", 0.01, 0.02, -3.3], ["Si", -0.01, -3.18, 1.25], ["Hf", 3.26, 0.08, 1.24], ["Si", -0.02, 3.27, 1.2], ["Hf", -3.28, 0.08, 1.24], ["Hf", -0.02, -3.16, -1.73], ["Si", 3.21, 0.08, -1.72]], "-1": [["O", 0.0, 2.01, 0.39], ["O", 2.02, -0.01, -0.38], ["O", -2.02, -0.01, -0.38], ["O", 0.0, -2.02, 0.39], ["O", 0.0, 1.24, -1.96], ["O", 1.25, 0.0, 1.97], ["O", 0.0, -1.26, -1.98], ["O", -1.26, 0.0, 1.98], ["Si", 0.0, -0.01, -2.98], ["Si", 0.0, 0.0, 2.99], ["Si", 3.23, -0.01, -1.47], ["Si", -3.23, -0.01, -1.47], ["Si", 0.0, 3.22, 1.48], ["Si", 0.0, -3.23, 1.48], ["Hf", 0.0, 3.25, -1.49], ["Hf", 3.25, 0.0, 1.49]], "-2": [["O", 0.0, -2.14, 0.37], ["O", -2.15, 0.0, -0.37], ["O", 2.15, 0.0, -0.37], ["O", 0.0, 2.15, 0.37], ["O", 0.0, -1.3, -2.07], ["O", -1.3, 0.0, 2.08], ["O", 0.0, 1.3, -2.08], ["O", 1.3, 0.0, 2.08], ["Si", 0.0, 0.0, 3.01], ["Si", 0.0, 0.0, -3.01], ["Hf", 0.0, -3.24, -1.48], ["Hf", 3.24, 0.0, 1.47], ["Hf", -3.24, 0.0, 1.48], ["Hf", 0.0, 3.24, -1.48], ["Si", 0.0, -3.3, 1.49], ["Si", -3.3, 0.0, -1.49]], "-3": [["O", 0.0, -2.26, 0.35], ["O", -2.26, -0.01, -0.35], ["O", 0.01, 2.27, 0.35], ["O", 2.26, -0.01, -0.35], ["O", -1.35, 0.0, 2.17], ["O", 0.01, -1.35, -2.17], ["O", 0.0, 1.35, -2.18], ["O", 1.36, 0.01, 2.18], ["Si", 0.0, 0.0, 3.02], ["Si", 0.0, 0.0, -3.02], ["Hf", -3.22, 0.0, 1.48], ["Hf", 0.01, -3.23, -1.47], ["Hf", 0.01, 3.23, -1.48], ["Hf", 3.23, 0.0, 1.47], ["Si", -3.36, 0.0, -1.5], ["Si", 0.0, -3.36, 1.5]]}}}, "notes": {"on all the methods": ["Charges from +1 to −3 were calculated, in a supercell of 96 atoms whose images lie 11.1 Å apart. There, at one mean-value k-point, away from Γ, VASP relaxed 56 defect structures with PBEsol, and then, with r²SCAN, the best at each charge that the defect held. A relaxation stops, often at its first step in the second functional, once it is predicted to gain under 4 meV more in the first or 8 meV in the second (16 after its first step), and that gain is counted. One that runs out of steps may have up to 50 meV left. The size correction (after Kumagai and Oba) uses a static permittivity of 11.6. Of the structures in PBEsol, 32 began from random distortions, at charges of +1, −1, −2 and −3, and twelve of these came to no usable end. Where PBEsol left other forms near the best there, the lowest few were relaxed in r²SCAN too. Last, one in PBEsol began from the best structure of a nearby charge. That stage found no clearly lower state that is counted.", "This Ga has no valence electron left to give once the defect's charge is −1, so at +1 the further holes are on the host's atoms.", "Only the nearest neighbours are listed, so longer bonds may be left out.", "Every value leaves out spin–orbit coupling, which in r²SCAN hardly changes the host's gap.", "The host was relaxed with its symmetry kept. On a coarser k-mesh that both codes took, VASP's gap with the supercell's PAW files differs from our DFT code's in HSE06 by −0.108 eV (−1.5%), and in DD-RSH-CAM by −0.195 eV (−2.2%). The conduction-band bottom is set by our DFT code's gap, so depths below it from VASP's cells would change by as much against VASP's own.", "DD-RSH-CAM's share of exact exchange comes from the electronic permittivity in r²SCAN, and wasn't made self-consistent. Fitted to the screening in the random-phase approximation on r²SCAN's bands, its inverse range is 1.49 Å⁻¹.", "The search can still miss a lower structure. In 91 settled defects of a random sample, twelve further random starting structures at each charge that they held lowered the least energy at some Fermi level by over 0.1 eV in 11, in r²SCAN's first supercell. The median of those falls was 0.4 eV (17% of the gap), and the largest 1.9 eV. Counting unstable charges too, 27 of 424 states fell by over 0.1 eV. This record's values include no such further random structures.", "To scale any error here, 0.1 eV is 1.4% of this crystal's gap in HSE06. The tests and other runs of ours that the methods' notes cite mostly used earlier builds of the programs."], "on r²SCAN": ["Aligned by the mean electrostatic potential, HSE06's valence-band top lies 0.82 eV below r²SCAN's, and its conduction-band bottom 0.48 eV above r²SCAN's, whose gap is 5.95 eV with the supercell's settings. Unless it is said below, a deep level stays put while those edges move, so its depth changes by that edge's shift.", "With r²SCAN, VASP also relaxed the states that are stable or nearly so in a larger supercell, of 252 atoms whose images lie 14.5 Å apart, and corrected them likewise. That changed their energies by −0.03 eV at +1, −0.04 eV at 0 with the hole trapped, −0.04 eV at −1, +0.06 eV at −2 and +0.01 eV at −3. The results include those changes, while the structures and the relaxation that follows a capture are the first cell's. Any other charge takes the change of the nearest one that was repeated without a trapped carrier. Counting from the valence-band top, the first cell alone gave (+1/0) unsettled at 0.23 eV; (0/−1) at 1.23 eV; (−1/−2) at 6.10 eV; (−2/−3) at 6.33 eV. A still larger cell might move (−1/−2) by up to as much again, either way.", "The level (+1/0) isn't settled, since if the localised hole comes out too deep, it comes out too near the valence band. The crossing (+1/−1) doesn't depend on that, and lies 0.72 eV above the valence-band top. At the level (0/−1) the hole is localised on a single O (one with 1 Ga, 1 Hf and 1 Si neighbours). Its energy is taken from the orbital that it empties, in the distorted cell with that orbital filled, since r²SCAN would spread it out, and moves with the valence-band top from r²SCAN to HSE06.", "At a charge of −1, it has 8 O at 2.05 to 2.35 Å, where Hf had 8 O at 2.12 to 2.26 Å. At a charge of −2, with one unpaired electron and 60% of the atoms' spin on one Ga, it has 8 O at 2.18 to 2.45 Å, where Hf had 8 O at 2.12 to 2.26 Å. At a charge of +1, it has 6 O at 1.94 to 2.15 Å, where Hf had 8 O at 2.12 to 2.26 Å (of which 2 O are now 2.66 to 2.74 Å away), and lies 0.4 Å off the site, and one O atom has moved 0.9 Å off its site, and two O have formed a bond of 1.51 Å. At a charge of −3, it has 8 O at 2.29 to 2.57 Å, where Hf had 8 O at 2.12 to 2.26 Å. At a charge of 0 the defect has the localised hole. 69% of its orbital is on one O, with 12% on another O nearby. The first O's bond to Si, of 1.61 Å, lengthens by 0.05 Å, its bond to Hf, of 2.06 Å, lengthens by 0.08 Å, and its bond to Ga, of 2.32 Å, lengthens by 0.53 Å. The O moves 0.36 Å relative to those neighbours.", "At a charge of 0 the defect can capture an electron from the conduction-band bottom, which frees 6.01 eV. The atoms then move, by 3.3 amu^½ Å in mass-weighted distance, and give 1.30 eV to phonons, so the emission peaks at 4.72 eV. Of that relaxation, 0.35 eV is the correction for the cell's size, mostly for the ions' polarisation beyond it. The motion and its forces are only those within the cell. By the forces that set off that motion, the phonons' mean energy is 71 meV, and so the Huang–Rhys factor is 18. That makes the band 0.72 eV wide at half its height in the cold, and 0.76 eV at 300 K. The two states' parabolas cross 4.3 eV up, which is the classical barrier to capture without light. Any error in HSE06's gap passes into these energies. Stiff modes rule the phonons' mean energy, so the Huang–Rhys factor is a lower bound. The electron is taken from its band's edge, though by this method it first traps itself in this crystal, by 0.55 eV, which would lower the zero-phonon line by as much. In our tests of an earlier version of this method in GaN, emission peaks were 0.15 to 0.9 eV too low, or 4 to 26% of its gap.", "By this method a hole also traps itself in the perfect crystal, by 0.36 eV, so no more than the rest of its depth binds it to the defect.", "These numbers aren't settled, and are only for information. Counted from the valence-band top, the runs put the level (+1/0) at 0.21 eV.", "O₂ is taken as no richer than at 1000 K and 1 bar, and all else is at 0 K. With the Fermi level less than 2.68 eV below the conduction-band bottom its energy is below zero, so it would form until it had pushed the Fermi level back.", "The charge 0 may not be stable, since its hole moves with a band edge that may lie far beyond HSE06's. The charge −2 is stable by only 0.04 eV, which is within this method's error, so it may not be stable at all. HSE06 often makes so wide a gap too narrow, by a few tenths of an eV or, in the widest, by over 2 eV, so levels may lie further from one edge or both than is given, and one just inside the true gap may be missed. The edges' error also passes into the formation energies of charged states, and of those with a shallow or localised carrier.", "The search didn't go past a charge of +1, at which two O are bonded to each other. Such a state can often take a further hole, so a higher charge may be stable.", "The chemical potentials rest on energies at 0 K in r²SCAN, by our DFT code, of the elements, the host and any competing phases, each relaxed within its symmetry and searched for lower magnetic states in small cells. Those phases were picked from lists of known and predicted crystals by earlier calculations and learned potentials' estimates, so one may have been missed. Unmeasured cells that seem to be only the host with a little of the guest weren't counted.", "Between the charges +1 and −1 this Ga's Bader charge changes by only 0.01 e, so the carriers that make that difference probably lie mostly on the host's atoms."], "on HSE06": ["Our DFT code then relaxed the perfect cell and five of the defect's structures in HSE06, on the same lattice. The perfect cell's atoms moved by up to 0.01 Å, which gained 0.07 eV, and the defect's structures were given the same moves beforehand. The valence-band top and the gap of 7.24 eV are HSE06's by our DFT code for the crystal's own cell, whose atoms were relaxed likewise, but on a k-mesh and with its symmetry kept. That hardly changed the gap.", "At each structure's end our DFT code searched for a lower electronic state, with the net spin free. The atoms were held in that search, so it can miss a state that is lower only once they have moved. For the states that count it found none more than 0.03 eV lower.", "With r²SCAN, VASP also relaxed the states that are stable or nearly so in a larger supercell, of 252 atoms whose images lie 14.5 Å apart, and corrected them likewise. That changed their energies by −0.03 eV at +1, −0.04 eV at 0, −0.04 eV at −1, +0.06 eV at −2 and +0.01 eV at −3. HSE06 wasn't run in that cell, and its energies at those charges are given the same changes. A still larger cell might move a level by up to as much again, either way. Any other charge takes the change of the nearest one that was repeated without a trapped carrier. Where its own hole is spread and not trapped, that state takes the change of the one without it.", "As the Fermi level rises through the gap, the defect's charge goes from +1 to −1, then −2, then −3. (+1/−1) lies 0.90 eV above the valence-band top and 6.35 eV below the conduction-band bottom. It takes more than one electron at once (negative U), and there the charge 0 lies 0.14 eV higher. (−1/−2) lies 6.32 eV above the valence-band top and 0.93 eV below the conduction-band bottom. (−2/−3) lies 6.36 eV above the valence-band top and 0.88 eV below the conduction-band bottom.", "Counting from the valence-band top, the study from r²SCAN's energies, in the same gap, has (+1/0) unsettled at 0.21 eV; (0/−1) at 1.23 eV; (−1/−2) at 6.20 eV; (−2/−3) at 6.28 eV. That study's energy at a charge of 0 isn't plain r²SCAN's, whose self-interaction tends to spread a carrier. The trapped hole's energy is taken from its orbital, as calculated in the same structure without that carrier.", "At a charge of −1, it has 8 O at 2.04 to 2.34 Å, where Hf had 8 O at 2.12 to 2.26 Å. At a charge of −2, with one unpaired electron and 50% of the atoms' spin on one Ga, it has 8 O at 2.18 to 2.44 Å, where Hf had 8 O at 2.12 to 2.26 Å. At a charge of −3, it has 8 O at 2.29 to 2.56 Å, where Hf had 8 O at 2.12 to 2.26 Å.", "The defect's own relaxation in HSE06 gained 0.07 eV at +1, 0.02 eV at 0, 0.01 eV at −1, 0.02 eV at −2 and 0.02 eV at −3. With self-interaction taken out, the study in r²SCAN traps a hole 1.23 eV from the valence-band top, at a charge of 0. Methods can differ by half an eV or more on such a carrier, even on one structure.", "The following capture's numbers are only for information, and aren't settled, since one of its two states isn't counted as stable. At a charge of 0 the defect can capture an electron from the conduction-band bottom, which frees 6.49 eV. The atoms then move, by 3.4 amu^½ Å in mass-weighted distance, and give 1.34 eV to phonons, so the emission peaks at 5.15 eV. Of that relaxation, 0.34 eV is the correction for the cell's size, mostly for the ions' polarisation beyond it. The motion and its forces are only those within the cell. By the forces that set off that motion, the phonons' mean energy is 73 meV, and so the Huang–Rhys factor is 18. That makes the band 0.73 eV wide at half its height in the cold, and 0.78 eV at 300 K. The two states' parabolas cross 5.0 eV up, which is the classical barrier to capture without light. Any error in HSE06's gap passes into these energies. This capture is at the level (0/−1), 0.75 eV above the valence-band top and 6.49 eV below the conduction-band bottom. That isn't among the levels above, since the state at a charge of 0 misses being stable by 0.14 eV where it comes nearest. In that state, with one unpaired electron and 67% of the atoms' spin on one O, it has 7 O at 1.96 to 2.41 Å, where Hf had 8 O at 2.12 to 2.26 Å (of which 1 O is now 2.84 Å away), and lies 0.3 Å off the site.", "The charge −2 is stable by only 0.02 eV, which is within this method's error, so it may not be stable at all. HSE06 often makes so wide a gap too narrow, by a few tenths of an eV or, in the widest, by over 2 eV, so levels may lie further from one edge or both than is given, and one just inside the true gap may be missed.", "The search didn't go past a charge of +1, at which two O are bonded to each other. Such a state can often take a further hole, so a higher charge may be stable."], "on DD-RSH-CAM": ["Our DFT code then relaxed the perfect cell and five of the defect's structures in DD-RSH-CAM, on the same lattice. The perfect cell's atoms moved by up to 0.01 Å, which gained 0.30 eV, and the defect's structures were given the same moves beforehand. The valence-band top and the gap of 8.89 eV are DD-RSH-CAM's by our DFT code for the crystal's own cell, whose atoms were relaxed likewise, but on a k-mesh and with its symmetry kept. That narrowed the gap by 0.03 eV. DD-RSH-CAM's share of exact exchange falls from 100% at short range to 27% at long range, which is the inverse of the crystal's electronic permittivity, and is half way between at 0.3 Å. Where a band edge is made of d levels whose shell isn't full, DD-RSH-CAM's gap can be far too wide: by 1 to 3 eV in the monoxides from MnO to NiO (Liu et al., 2020, J. Phys.: Condens. Matter 32, 015502). In our tests it is 0.7 eV too wide in TiO₂, whose shell is empty, and in LiCoO₂, whose cobalt has no moment, it is 6.5 eV where HSE06 gives 4.2.", "At each structure's end our DFT code searched for a lower electronic state, with the net spin free. The atoms were held in that search, so it can miss a state that is lower only once they have moved. For the states that count it found none more than 0.03 eV lower.", "With r²SCAN, VASP also relaxed the states that are stable or nearly so in a larger supercell, of 252 atoms whose images lie 14.5 Å apart, and corrected them likewise. That changed their energies by −0.03 eV at +1, −0.04 eV at 0, −0.04 eV at −1, +0.06 eV at −2 and +0.01 eV at −3. DD-RSH-CAM wasn't run in that cell, and its energies at those charges are given the same changes. A still larger cell might move a level by up to as much again, either way. Any other charge takes the change of the nearest one that was repeated without a trapped carrier. Where its own hole is spread and not trapped, that state takes the change of the one without it.", "As the Fermi level rises through the gap, the defect's charge goes from +1 to −1, then −3. (+1/−1) lies 2.02 eV above the valence-band top and 6.88 eV below the conduction-band bottom. It takes more than one electron at once, but there the charge 0 lies 0.04 eV higher, so near that a negative U isn't shown. (−1/−3) lies 7.41 eV above the valence-band top and 1.48 eV below the conduction-band bottom. It takes more than one electron at once, but there the charge −2 lies 0.00 eV higher, so near that a negative U isn't shown.", "Counting from the valence-band top, the study from r²SCAN's energies, in HSE06's gap of 7.2 eV, has (+1/0) unsettled at 0.21 eV; (0/−1) at 1.23 eV; (−1/−2) at 6.20 eV; (−2/−3) at 6.28 eV. That puts (0/−1) 6.01 eV, (−1/−2) 1.04 eV and (−2/−3) 0.96 eV below HSE06's conduction-band bottom. That study's energy at a charge of 0 isn't plain r²SCAN's, whose self-interaction tends to spread a carrier. The trapped hole's energy is taken from its orbital, as calculated in the same structure without that carrier.", "At a charge of −1, it has 8 O at 2.05 to 2.34 Å, where Hf had 8 O at 2.13 to 2.26 Å. At a charge of −3, it has 8 O at 2.32 to 2.57 Å, where Hf had 8 O at 2.13 to 2.26 Å.", "The defect's own relaxation in DD-RSH-CAM gained 0.15 eV at +1, 0.06 eV at 0, 0.01 eV at −1, 0.01 eV at −2 and 0.02 eV at −3. With self-interaction taken out, the study in r²SCAN traps a hole 1.23 eV from the valence-band top, at a charge of 0. Methods can differ by half an eV or more on such a carrier, even on one structure.", "The following capture's numbers are only for information, and aren't settled, since one of its two states isn't counted as stable. At a charge of 0 the defect can capture an electron from the conduction-band bottom, which frees 6.91 eV. The atoms then move, by 3.7 amu^½ Å in mass-weighted distance, and give 1.52 eV to phonons, so the emission peaks at 5.39 eV. Of that relaxation, 0.36 eV is the correction for the cell's size, mostly for the ions' polarisation beyond it. The motion and its forces are only those within the cell. By the forces that set off that motion, the phonons' mean energy is 76 meV, and so the Huang–Rhys factor is 20. That makes the band 0.80 eV wide at half its height in the cold, and 0.85 eV at 300 K. The two states' parabolas cross 4.8 eV up, which is the classical barrier to capture without light. Any error in DD-RSH-CAM's gap passes into these energies. This capture is at the level (0/−1), 1.98 eV above the valence-band top and 6.91 eV below the conduction-band bottom. That isn't among the levels above, since the state at a charge of 0 misses being stable by 0.04 eV where it comes nearest. In that state, with one unpaired electron and 80% of the atoms' spin on one O, it has 7 O at 1.96 to 2.45 Å, where Hf had 8 O at 2.13 to 2.26 Å (of which 1 O is now 2.85 Å away), and lies 0.3 Å off the site."]}, "run_times": ["HSE06 single point, with a search for lower states, in our DFT code, 2 runs (96 atoms): 490 to 1,810 s each on 8 vCPUs (Intel Xeon).", "HSE06 relaxation, with a search for lower states, in our DFT code, 6 runs (96 atoms): 587 to 2,794 s each on 8 vCPUs (Intel Xeon).", "HSE06 band edges of the host in our DFT code (12 atoms): 18 s on 16 vCPUs (AMD EPYC).", "HSE06 relaxation of the host's own cell in our DFT code (12 atoms): 39 s on 8 vCPUs (AMD EPYC).", "HSE06 band edges of the host in our DFT code (12 atoms): 88 s on 8 vCPUs (Intel Xeon).", "DD-RSH-CAM single point, with a search for lower states, in our DFT code, 2 runs (96 atoms): 760 to 2,568 s each on 8 vCPUs (Intel Xeon).", "DD-RSH-CAM relaxation, with a search for lower states, in our DFT code, 6 runs (96 atoms): 1,277 to 10,714 s each on 8 vCPUs (Intel Xeon).", "DD-RSH-CAM band edges of the host in our DFT code (12 atoms): 33 s on 16 vCPUs (AMD EPYC).", "DD-RSH-CAM relaxation of the host's own cell in our DFT code (12 atoms): 637 s on 8 vCPUs (Intel Xeon).", "DD-RSH-CAM band edges of the host in our DFT code (12 atoms): 148 s on 8 vCPUs (Intel Xeon).", "HSE06 single point of a reference in our DFT code, 2 runs (2 to 4 atoms): 37 to 61 s each on 8 vCPUs (AMD EPYC).", "r²SCAN single point, with a search for lower states, in our DFT code, 6 runs (96 atoms): 77 to 206 s each on 8 vCPUs (Intel Xeon).", "r²SCAN single point of a reference in our DFT code, 2 runs (2 to 4 atoms): 4 to 7 s each on 8 vCPUs (AMD EPYC).", "G₀W₀ of the host in our DFT code (12 atoms): 10 s on 16 vCPUs (AMD EPYC).", "G₀W₀ of a doped supercell in our DFT code, 2 runs (96 atoms): 99 to 126 s each on 16 vCPUs (Intel Xeon)."]}